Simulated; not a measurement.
{"formula": "CsBiGeS4", "space_group": "P2_1/c", "property": "relaxed structure and ground state", "method": {"name": "revPBE+D3", "program": "dft", "in_general": "The crystal is relaxed with density functional theory in a plane-wave PAW code, using revPBE+D3, with spin. That is revPBE, a GGA functional, with the D3(BJ) correction for dispersion forces. DFT starts from a learned potential's guess (PET-MAD or PET-OMat) where that lies near the starting structure, and from the starting structure too where the guess goes far. A few collinear magnetic orders are tried wherever a moment survives, and the relaxation keeps the starting symmetry unless such an order lowers it. All this is at 0 K, for perfectly ordered crystals, without zero-point energy, spin–orbit coupling or a Hubbard U.", "caveats": ["Spin–orbit coupling, which is left out, may narrow this gap. In our tests on 266 insulators with bismuth, pooled over methods from PBE and r²SCAN to hybrids and G₀W₀, it took 0.45 eV off the gap in the median, and up to 1.7."]}, "values": {"volume_Å3_per_atom": 27.94, "density_g_per_cm3": 4.61, "formation_energy_eV_per_atom": -0.733, "band_gap_eV": 1.8, "least_direct_gap_eV": 1.9, "magnetic_order": "none"}, "structure": {"cell": {"a": 6.481, "b": 6.765, "c": 19.006, "beta": 110.16}, "sites": [["Cs", "4e", 0.2137, 0.2575, 0.4674], ["Bi", "4e", 0.3117, 0.7245, 0.2738], ["Ge", "4e", 0.1288, 0.2297, 0.6646], ["S", "4e", 0.1437, 0.175, 0.7823], ["S", "4e", 0.2204, 0.7634, 0.4083], ["S", "4e", 0.331, 0.5141, 0.1432], ["S", "4e", 0.3077, 0, 0.1508]], "relaxed_in": "revPBE+D3", "starting_structure": "a measured one from the Crystallography Open Database", "before_relaxation": {"space_group": "P2_1/c", "cell": {"a": 6.547, "b": 6.928, "c": 18.888, "beta": 110.17}, "sites": [["Cs", "4e", 0.2272, 0.2452, 0.4649], ["Bi", "4e", 0.3212, 0.6867, 0.2776], ["Ge", "4e", 0.1243, 0.2187, 0.6595], ["S", "4e", 0.1519, 0.1623, 0.779], ["S", "4e", 0.2212, 0.7455, 0.409], ["S", "4e", 0.2991, 0.5276, 0.1351], ["S", "4e", 0.3047, 0.0183, 0.148]]}}, "measured": ["Measured at 153 K: a = 6.547 Å, b = 6.928 Å, c = 18.888 Å and β = 110.17° (Yao et al., Inorganic Chemistry, 2002; COD 4319065). The relaxed volume is 2.7% smaller. In the measured cell, the relaxed fractional coordinates put every atom within 0.28 Å of its measured place."], "notes_on_the_results": {"notes": ["Relaxed CsBiGeS₄: space group P2_1/c, 28 atoms in the primitive cell, 27.94 Å³ per atom, 4.61 g/cm³", "Neighbours: Cs has 9 S at 3.42 to 4.25 Å and 2 Ge at 3.98 and 4.27 Å [1 more S at 4.48 Å]. Bi has 7 S at 2.83 to 3.03 Å. Ge has 4 S (1 at 2.21, 2 at 2.23 and 1 at 2.24 Å) [GeS₄ tetrahedron, angles 103 to 116°]. S1 has 1 Ge at 2.24 Å, 2 Bi at 2.85 and 2.94 Å and 1 Cs at 3.42 Å. S2 has 1 Ge at 2.21 Å, 1 Bi at 2.83 Å (Ge–S–Bi 86°) and 4 Cs (3 at 3.53 to 3.62 and 1 at 4.25 Å). S3 and S4 have 1 Ge at 2.23 Å, 2 Bi at 2.83 to 3.03 Å and 2 Cs at 3.66 to 3.80 Å. The shortest Bi–Ge distance is 3.42 Å.", "Formation energy: −0.733 eV per atom, from bcc Cs (space group Im-3m), rhombohedral Bi (space group R-3m), Ge (space group Fd-3m) and orthorhombic S₈ (space group Fddd).", "Magnetism: no moments survive from a start with parallel spins.", "Band gap (revPBE+D3): 1.80 eV, indirect, from a point near k = (0.15, 0.17, 0.25) to the zone-boundary point k = (0.5, 0, −1). The least direct gap is 1.90 eV, at the zone-boundary point k = (0.5, 0, −1). Spin–orbit coupling, which is left out, may narrow this gap. In our tests on 266 insulators with bismuth, pooled over methods from PBE and r²SCAN to hybrids and G₀W₀, it took 0.45 eV off the gap in the median, and up to 1.7. Here k is in the reciprocal axes of the conventional cell."]}, "run_times": {"this_calculation": ["revPBE+D3 single point (28 atoms, 12 k-points, spin-polarised): 44 s on 4 vCPUs (Intel Xeon).", "revPBE+D3 single point (28 atoms, 60 k-points): 10 s on 16 vCPUs (AMD EPYC).", "revPBE+D3 relaxation (28 atoms, 12 k-points, 7 steps): 17 s on 16 vCPUs (AMD EPYC).", "revPBE+D3 single point with band energies, 2 runs (28 atoms, 12 k-points): 12 s (bands at 27 k-points) and 15 s (bands at 58 k-points) on 16 vCPUs (AMD EPYC).", "s-dftd3, D3 dispersion energies at several volumes (28 atoms): 1 s on 4 vCPUs (AMD EPYC).", "Together these used 17 vCPU-minutes."]}}